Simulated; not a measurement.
{"formula": "YPd9Ga2", "space_group": "P4/mmm", "property": "Bader charges", "method": {"name": "r²SCAN, with Bader's analysis of the density", "program": "our DFT code", "known_error": "In our tests on over 100 crystals, our DFT code's and VASP's mean charges of an element differed by 0.01 e in the median, and by about 0.3 e at most, in perchlorates, where our DFT code's match a calculation with all the electrons."}, "notes": ["Sites are numbered by element in the order of the structure's list, and are given only where an element's atoms differ by 0.05 e or more.", "A Bader charge is not an oxidation state: in a salt it's usually smaller, and in an alloy it also counts how the atoms share the space.", "Our own script averages the atoms' charges, and gives any maximum of the density on a bond between two like atoms of a non-metal or metalloid to those atoms.", "Electrons between the atoms, as in an electride, count as an atom's unless the density has a maximum there."], "values": {"mean_charges_e": {"Y": 1.73, "Pd": -0.34, "Ga": 0.68}, "charges_of_unlike_sites_e": {"Pd1": -0.59, "Pd2": -0.25, "Pd3": -0.19, "Pd4": -0.4}, "mean_basin_volumes_Å3": {"Y": 13.0, "Pd": 16.6, "Ga": 12.1}}, "structure": {"cell": {"a": 4.017, "c": 11.541}, "sites": [["Y", "1a", 0, 0, 0], ["Pd", "1c", 0.5, 0.5, 0], ["Pd", "2e", 0, 0.5, 0.5], ["Pd", "2h", 0.5, 0.5, 0.3398], ["Pd", "4i", 0, 0.5, 0.1827], ["Ga", "2g", 0, 0, 0.3427]], "relaxed_in": "r²SCAN", "starting_structure": "a calculated one from the Alexandria database"}, "ground_state": {"method": "r²SCAN", "program": "our DFT code", "energy_above_hull_meV_per_atom": 41, "magnetic_order": "none"}, "run_times": {"this_property": ["Our DFT code, r²SCAN single point with Bader charges (12 atoms, 432 k-points): 56 s on 4 vCPUs (Intel Xeon)."]}}